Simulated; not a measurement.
{"formula": "La4AsP2N", "space_group": "Cmcm", "property": "relaxed structure and formation energy", "method": {"name": "r²SCAN+rVV10", "program": "dft"}, "notes": ["A learned potential took the relaxation's first steps, and DFT finished it. No distortion of lower symmetry was looked for, except any that an order of spins or orbitals brings, so the crystal may be unstable against one.", "The hull is built from a list of measured and predicted phases of these elements, in the same method. Most of those were relaxed by a learned potential and then loosely by DFT, which in a few left the potential's cell as it was.", "A label such as La1 counts that element's sites, in the structure's order.", "Our list of phases has no other structure of this formula, so none was compared."], "caution": "Some of these results are doubtful; see the notes after them.", "values": {"formation_energy_eV_per_atom": -1.651, "energy_above_hull_meV_per_atom": 115, "cohesive_energy_eV_per_atom": 5.63, "band_gap_eV": 0.26, "gap_is_direct": false, "least_direct_gap_eV": 0.37, "density_g_per_cm3": 5.39, "volume_Å3_per_atom": 27.21, "magnetic_order": "none", "dimensions_of_bonding": 3, "is_polar": false, "nearest_neighbours_Å": {"La–N": 2.3, "La–P": 2.92, "La–As": 3.25}, "neighbours": {"La1": "4 P at 2.92 Å and 2 As at 3.98 Å [LaP₄As₂ octahedron, uneven bonds]", "La2": "2 N at 2.47 Å (117° apart), 2 P at 3.05 Å, 2 As at 3.25 Å and 4 La at 3.91 Å", "La3": "1 N at 2.30 Å, 3 P (2 at 3.02 and 1 at 3.06 Å), 2 As at 3.27 Å and 3 La (1 at 3.51 and 2 at 3.91 Å) [LaNP₃As₂ octahedron, uneven bonds, angles 81 to 102°]", "As": "8 La (2 at 3.25, 4 at 3.27 and 2 at 3.98 Å)", "P": "6 La at 2.92 to 3.06 Å", "N": "4 La (2 at 2.30 and 2 at 2.47 Å)"}, "lowest_mixture_of_other_formulas": [{"formula": "LaP", "space_group": "Fm-3m", "share_of_atoms": 0.5, "formation_energy_eV_per_atom": -1.819, "structure_is_from": "the Materials Project"}, {"formula": "LaAs", "space_group": "Fm-3m", "share_of_atoms": 0.25, "formation_energy_eV_per_atom": -1.834, "structure_is_from": "the Materials Project"}, {"formula": "LaN", "space_group": "I4mm", "share_of_atoms": 0.25, "formation_energy_eV_per_atom": -1.593, "structure_is_from": "our own calculations"}], "energy_above_that_mixture_meV_per_atom": 115}, "structure": {"cell": {"a": 4.225, "b": 14.045, "c": 14.672}, "sites": [["La", "4a", 0, 0, 0], ["La", "4c", 0, 0.4348, 0.25], ["La", "8f", 0, 0.2631, 0.6303], ["As", "4c", 0, 0.1109, 0.25], ["P", "8f", 0, 0.3676, 0.0524], ["N", "4c", 0, 0.843, 0.25]], "relaxed_in": "r²SCAN+rVV10", "before_relaxation": {"source": "a calculated one from the Alexandria database", "space_group": "Cmcm", "cell": {"a": 4.232, "b": 14.076, "c": 14.733}, "sites": [["La", "4a", 0, 0, 0], ["La", "4c", 0, 0.4343, 0.25], ["La", "8f", 0, 0.2627, 0.6299], ["As", "4c", 0, 0.111, 0.25], ["P", "8f", 0, 0.3679, 0.0525], ["N", "4c", 0, 0.8425, 0.25]]}}, "notes_on_the_results": {"notes": ["With a gap as narrow as this crystal's, r²SCAN+rVV10 can put the wrong valley lowest, as it does in Ge.", "Through its 2 As and 4 P, La1 shares edges with 12 La, and corners with 10 La (La–P/As–La 134 to 173°). Through its 2 As, 2 P and 2 N, La2 shares edges with 12 La, and corners with 6 La (La–P/As–La 146 to 169°). Through its 2 As, 3 P and 1 N, La3 shares a face with 1 La, edges with 10 La, and corners with 9 La (La–As/P–La 114 to 173°).", "The formation energy is relative to double hcp La, grey As, black P (measured enthalpies usually start from red P or else from white P, which lies higher) and N₂ molecules.", "The LaN in the mixture lies 10 meV per atom below a measured form, which is in space group Fm-3m (COD 1537959).", "No moments survive from a start with parallel spins.", "The band gap is indirect, from Γ to the zone-boundary point k = (0, 1, 0). The least direct gap lies at the zone-boundary point k = (0, 1, 0). Here k is in the reciprocal axes of the conventional cell.", "In r²SCAN+rVV10, a gap as narrow as this crystal's is often half the real one, or less."], "on_the_method": {"known_error": "On compounds with a large volume per atom in our tests, it missed measured formation enthalpies by 0.06 eV per atom and volumes by 1.7% on average. Its competing phases and elements may have used any of our builds. Put on one zero, their energies agreed within 0.13 meV per atom in nine of ten, but about one magnetic run in fifty ended in another state."}}, "run_times": {"relaxation_and_ground_state": ["The learned potential PET-MAD, first guess at the structure, which DFT may not use (16 atoms): 15 s on 4 vCPUs (AMD EPYC).", "r²SCAN+rVV10 single point, 2 runs (16 atoms): 17 s (40 k-points, light settings) and 21 s (24 k-points, spin-polarised) on 4 vCPUs (AMD EPYC).", "r²SCAN+rVV10 single point, 2 runs (16 atoms): 10 s (96 k-points) and 11 s (40 k-points, spin-polarised, light settings) on 16 vCPUs (AMD EPYC).", "r²SCAN+rVV10 relaxation (16 atoms, 48 k-points, 6 steps): 16 s on 16 vCPUs (AMD EPYC).", "r²SCAN+rVV10 single point with band energies, 2 runs (16 atoms, 80 k-points): 11 s (bands at 8 k-points) and 22 s (bands at 84 k-points) on 16 vCPUs (AMD EPYC).", "Together these used 22 vCPU-minutes."]}}